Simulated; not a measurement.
{"series": "On bare MgO(100), one Mg atom takes one OiPr after another", "what_changes": "their number", "about": "These values are gathered from the members' own records, and the series may have further members that aren't given here. A pair of members is compared in the methods that have both. The methods disagree on it if two put it in opposite orders, each by more than any stated margin, and it's otherwise too close to tell if one is within that margin. Signs are counted likewise. A percentage is null where the mean size is within the margin. Agreement between methods doesn't show that they're right.", "quantities": [{"quantity": "the energy to take up the last ligand from its acid, in eV", "methods_and_checks": ["A model of a step in thermal atomic layer etching. Materials and reagents are varied systematically, so this pair needn't be a known or workable etch. Each value is the energy of its equation's right side less the left, so a large positive one is a very unfavourable step. What isn't in square brackets is a gas. Each gas is the one written molecule, though some would condense or form dimers, as those of Al and Ga do strongly. Plane-wave PAW DFT, with no zero-point terms. Learned potentials proposed the structures, r²SCAN+rVV10 converged them, and any other method is a single point on those. RPBE has no dispersion term, so can put a state that dispersion binds, as it does a large adsorbed molecule, far too high. This sort missed our check against whether acetylacetone etches oxide powders continuously, a little or not at all, which tests only an order. Over 9 cases, the energy of an atom's whole removal from one flat face in r²SCAN+rVV10 put 7 of 20 like pairs (35%) in the measured order, where the mark was 75% and chance gives 50%. So these energies alone don't tell which oxides an acid etches. No other acid was tested. Split afterwards, 4 of 6 pairs of one valence were right, but only 3 of the other 14. The likely reason is that these energies lack the entropy of the gas that is used up, and so favour a metal that takes more ligands. With two or more ligands on the atom, one search alone can miss a far lower form. "], "members": [{"member": "1", "note": "[surface] + iPrOH → [Mg with 1 OiPr, 1 H]. OiPr is isopropoxide. By DFT, the surface with 1 OiPr on its Mg atom and 1 H on its O atoms is metastable by about 1.1 eV.", "r²SCAN+rVV10": 0.33, "HSE06-D3(BJ)": 0.27, "rev-vdW-DF2": 0.4, "RPBE": 0.94, "ωB97M-V": 0.35}, {"member": "2", "note": "[Mg with 1 OiPr, 1 H] + iPrOH → [Mg with 2 OiPr, 2 H]. OiPr is isopropoxide. By DFT, the surface with 1 OiPr on its Mg atom and 1 H on its O atoms is metastable by about 1.1 eV.", "r²SCAN+rVV10": -1.74, "HSE06-D3(BJ)": -1.85, "rev-vdW-DF2": -1.51, "RPBE": -0.58, "ωB97M-V": -1.65}], "agreement": {"margin": 0.03, "all methods but RPBE": {"on_each_member's_sign": {"agree": 2, "disagree": 0}, "on_each_pair's_order": {"agree": 1, "disagree": 0}}, "all methods": {"on_each_member's_sign": {"agree": 2, "disagree": 0}, "on_each_pair's_order": {"agree": 1, "disagree": 0}}, "HSE06-D3(BJ) against r²SCAN+rVV10": {"on_each_member's_sign": {"agree": 2, "disagree": 0}, "on_each_pair's_order": {"agree": 1, "disagree": 0}, "mean_difference": -0.085, "mean_absolute_difference_as_percent_of_the_mean_size": 8.2, "mean_absolute_difference_in_changes_between_members_as_percent_of_their_mean_size": 2.4}, "rev-vdW-DF2 against r²SCAN+rVV10": {"on_each_member's_sign": {"agree": 2, "disagree": 0}, "on_each_pair's_order": {"agree": 1, "disagree": 0}, "mean_difference": 0.15, "mean_absolute_difference_as_percent_of_the_mean_size": 14.5, "mean_absolute_difference_in_changes_between_members_as_percent_of_their_mean_size": 7.7}, "ωB97M-V against r²SCAN+rVV10": {"on_each_member's_sign": {"agree": 2, "disagree": 0}, "on_each_pair's_order": {"agree": 1, "disagree": 0}, "mean_difference": 0.055, "mean_absolute_difference_as_percent_of_the_mean_size": 5.3, "mean_absolute_difference_in_changes_between_members_as_percent_of_their_mean_size": 3.4}, "RPBE against r²SCAN+rVV10": {"on_each_member's_sign": {"agree": 2, "disagree": 0}, "on_each_pair's_order": {"agree": 1, "disagree": 0}, "mean_difference": 0.885, "mean_absolute_difference_as_percent_of_the_mean_size": 85.5, "mean_absolute_difference_in_changes_between_members_as_percent_of_their_mean_size": 26.6}}}]}